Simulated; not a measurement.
{"formula": "CuInSe2", "space_group": "I-42d", "property": "the gap, split-off energies, and Rashba and valley splittings of an insulator", "method": {"name": "a study of the band edges with spin–orbit coupling, starting from the crystal as relaxed in HSE06", "program": "dft", "settings": {"functional": "r2SCAN"}, "run_in": "r²SCAN with spin–orbit coupling", "as_run": ["The DFT code calculated the crystal again in r²SCAN with spin–orbit coupling, self-consistently and with no atom moved."], "in_general": "The DFT code finds the band edges self-consistently with spin–orbit coupling, on the ground state's structure. A Rashba or other linear coefficient is half the slope at which the spins' branches part, from where time reversal joins them. In r²SCAN, split-off energies lie typically 5% under the measurements in Carrier and Wei (arXiv:cond-mat/0403409). One giant Rashba splitting matches Sakano's photoemission (arXiv:1205.3005). The gaps are too narrow. The DFT code gives the levels and spins. Our own scripts take their differences and slopes, and take the crystal field out of a split-off energy by Hopfield's model."}, "notes": ["The DFT code calculated the crystal again in r²SCAN with spin–orbit coupling, self-consistently and with no atom moved."], "structure": {"cell": {"a": 5.827, "c": 11.725}, "sites": [["Cu", "4a", 0, 0, 0], ["In", "4b", 0, 0, 0.5], ["Se", "8d", 0.227, 0.25, 0.125]], "relaxed_in": "HSE06", "starting_structure": "a measured one from the Crystallography Open Database"}, "values": {"band_gap_with_spin–orbit_coupling_in_r²SCAN_in_eV": 0, "split-off_energy_of_the_valence_edge_in_r²SCAN_in_eV": null, "spin_splitting_at_the_valence_edge_in_r²SCAN_in_meV": null, "linear_coefficient_of_the_valence_edge's_spin_splitting_in_r²SCAN_in_eV_Å": null, "share_of_Rashba's_pattern_in_the_valence_edge's_spins_in_r²SCAN_in_%": null, "share_of_the_valence_edge's_spins_on_one_axis_in_r²SCAN_in_%": null, "overall_share_of_the_valence_edge's_spins_on_one_axis_in_r²SCAN_in_%": null, "split-off_energy_of_the_conduction_edge_in_r²SCAN_in_eV": null, "spin_splitting_at_the_conduction_edge_in_r²SCAN_in_meV": null, "linear_coefficient_of_the_conduction_edge's_spin_splitting_in_r²SCAN_in_eV_Å": null, "share_of_Rashba's_pattern_in_the_conduction_edge's_spins_in_r²SCAN_in_%": null, "share_of_the_conduction_edge's_spins_on_one_axis_in_r²SCAN_in_%": null, "overall_share_of_the_conduction_edge's_spins_on_one_axis_in_r²SCAN_in_%": null, "valley_splitting_of_the_valence_edge_in_r²SCAN_in_meV": null}, "notes_on_the_results": {"notes": ["Band gap with the coupling: none, or under 0.05 eV, against 0.07 eV without it. So the crystal has no band edges to tell of in this functional."]}, "run_times": {"this_calculation": ["r²SCAN+SOC single point with band energies (8 atoms, 147 k-points, with a search for the band edges over many further k-points): 67 s on 16 vCPUs (AMD EPYC)."]}}